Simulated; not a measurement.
{"formula": "RbZnIF2", "space_group": "Cmcm", "property": "electric field gradients and quadrupole couplings", "method": {"name": "r²SCAN+rVV10", "program": "dft", "known_error": "In our tests on 74 crystals, 83 quadrupole couplings of various elements lay typically 10% from the measured ones, and within 25% four times in five, though small ones can be far off."}, "notes": ["The gradients are for atoms at rest. Vzz is the tensor's principal value of largest size. A coupling is the size of eQVzz/h, for the isotope's tabulated quadrupole moment Q (Stone, IAEA, INDC(NDS)-0833, 2021).", "Spin–orbit coupling is left out, which can move the gradients at and beside I. In our tests it moved some heavy elements' by next to nothing, and Bi's in Bi₂Se₃ by over half.", "The remaining notes are on the crystal's structure and ground state.", "The gap of a halide in r²SCAN+rVV10 is typically 25 to 35% too narrow, by our tests.", "With spin–orbit coupling a gap in r²SCAN+rVV10 is usually too narrow, so it needn't be nearer the real one than the gap without."], "structure": {"cell": {"a": 6.7, "b": 13.595, "c": 5.688}, "sites": [["Rb", "4c", 0, 0.1081, 0.25], ["Zn", "4c", 0, 0.5396, 0.25], ["I", "4c", 0, 0.7291, 0.25], ["F", "8e", 0.3041, 0, 0]], "relaxed_in": "r²SCAN+rVV10", "starting_structure": "a calculated one from the Alexandria database"}, "values": {"sites": {"Rb": {"Vzz_1e21_V_per_m2": -2.2, "asymmetry": 0.11, "isotope": "87Rb", "quadrupole_coupling_size_MHz": 7.09, "highest_NQR_line_MHz": 3.55}, "Zn": {"Vzz_1e21_V_per_m2": 2.99, "asymmetry": 0.64, "isotope": "67Zn", "quadrupole_coupling_size_MHz": 8.81, "highest_NQR_line_MHz": 2.47}, "I": {"Vzz_1e21_V_per_m2": 35.3, "asymmetry": 0.01, "Vzz_axis": "along b (towards a neighbouring Zn)", "isotope": "127I", "quadrupole_coupling_size_MHz": 587, "highest_NQR_line_MHz": 176}, "F": {"Vzz_1e21_V_per_m2": -6.24, "asymmetry": 0.51}}}, "ground_state": {"method": "r²SCAN+rVV10", "program": "dft", "energy_above_hull_meV_per_atom": 82, "magnetic_order": "none"}, "notes_on_the_results": {"notes": ["By Löwdin's projections, I's p orbital along the axis of Vzz holds 1.76 electrons, and the two across it 1.94 each on average. These counts move charge from anions to cations, so they compare only between sites with like neighbours, and to about 0.03 electron. In our tests an imbalance of under 0.2 electron followed the gradient poorly."]}, "run_times": {"this_property": ["r²SCAN+rVV10 single point with electric field gradients (10 atoms, 160 k-points): 21 s on 4 vCPUs (Intel Xeon).", "r²SCAN+rVV10 single point (10 atoms, 160 k-points): 14 s on 4 vCPUs (AMD EPYC).", "Together these used 2.3 vCPU-minutes."]}}